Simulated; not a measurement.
{"material": "amorphous Ge₀.₉Hf₀.₁O₂ on GaN", "family": "amorphous insulators on GaN and silicon carbide", "design": {"channel": "GaN", "host": "Ge", "guest": "Hf", "share": 0.1, "nitrogen": 0}, "what": "one cell of amorphous Ge₀.₉Hf₀.₁O₂", "formula": "Hf4Ge34O76", "method": "Quenched from the melt with the learned potential PET-MAD, which also gave the vibrations, and relaxed with its cell in r²SCAN (our DFT code). The gap with vibrations is from one snapshot, so its difference from the gap at rest is noisy. A gap is at Γ. It passes over one filled level for every 20 anions, and up to as many empty ones that are spread over fewer than ten atoms. The optical permittivity is from r²SCAN in VASP.", "check_against_measurements": {"summary": "Barriers for holes were compared with 18 photoemission values from three groups, mostly of simple oxides on GaN. A change of insulator within one group's values was 0.63 eV off, against 1.03 eV for predicting no change, but among the metal oxides alone it was hardly better than predicting no change. Barriers for electrons failed the same check (1.6 eV off, no better than no change), and oxynitrides, the interface's own dipole and the other properties are unchecked.", "properties": {"barrier for holes": {"bar": "missed, with an error in a change of 0.63 eV, where 0.5 was allowed and predicting no change gives 1.03", "least_change_taken_as_resolved": "0.65 eV"}}, "failed": {"barrier for electrons": "an error in a change of 1.63 eV, against a bar of 0.50 and 1.60 for predicting no change"}}, "known_limit": "Against 12 measured cases on GaN and SiC, ten of this method's conduction edges were within about 0.8 eV, as often high as low. MgO's was about 3 eV too low, and that of an oxide of Al and Ti 1.5 eV too high. So a change in the barrier for electrons between insulators was no better than predicting none.", "caveats": ["By our own rule, a cell is partly crystallised if its cations' strongest Bragg peak is over half a perfect crystal's. Glassy ones have 0.15 to 0.4 of it, and some lie between.", "The hybrid's gaps of these glasses can miss those of real films by about 2 eV either way. Silica's is 9.9 eV against a measured 8.9 (Afanas'ev and Stesmans, 2000), and MgO's barriers on GaN are 2.3 eV for holes and 0.1 for electrons, against a measured 1.2 and 2.8 (Supardan and colleagues, 2019)."], "quench_ps": 15.0, "partly_crystallised": false, "density_g_cm3": 3.872, "optical_permittivity_zz": 2.604, "gap_ev": {"r2scan": 3.609, "hse06": 4.782, "dielectric_dependent_pbe0": 6.95, "dielectric_dependent_pbe0_with_vibrations": 6.821}, "cations": {"Ge": {"anions_around": 4.029, "median_bond_angstrom": 1.752}, "Hf": {"anions_around": 5.5, "median_bond_angstrom": 1.985}}, "largest_force_left_ev_angstrom": 0.026, "structure_from_learned_potential": {"lattice_angstrom": [[12.339, 0.0, 0.0], [0.0, 12.339, 0.0], [0.0, 0.0, 12.339]], "sites_fractional": [["Ge", 0.5408, 0.6036, 0.6116], ["O", 0.4211, 0.0443, 0.3254], ["O", 0.5917, 0.4993, 0.8986], ["O", 0.7222, 0.8129, 0.372], ["O", 0.4945, 0.9024, 0.7089], ["O", 0.6164, 0.7191, 0.6374], ["Ge", 0.8887, 0.3044, 0.3109], ["Ge", 0.5904, 0.8568, 0.6125], ["O", 0.2527, 0.3321, 0.6311], ["Hf", 0.1041, 0.9606, 0.5155], ["O", 0.2737, 0.3426, 0.9564], ["O", 0.7078, 0.9357, 0.6089], ["Hf", 0.2021, 0.0883, 0.8793], ["O", 0.8481, 0.7656, 0.6367], ["O", 0.335, 0.1698, 0.5055], ["O", 0.198, 0.5659, 0.6708], ["O", 0.7007, 0.3002, 0.869], ["Hf", 0.9873, 0.5624, 0.8969], ["O", 0.9405, 0.9414, 0.5397], ["O", 0.2598, 0.1478, 0.7424], ["Ge", 0.5964, 0.3975, 0.4951], ["Ge", 0.6273, 0.3772, 0.9635], ["O", 0.715, 0.393, 0.0721], ["O", 0.0649, 0.9832, 0.3612], ["Ge", 0.3995, 0.2856, 0.9231], ["Ge", 0.1927, 0.4496, 0.5842], ["O", 0.9353, 0.5211, 0.7524], ["O", 0.9274, 0.6848, 0.9798], ["O", 0.0127, 0.6247, 0.5742], ["O", 0.1372, 0.5246, 0.9196], ["O", 0.7639, 0.2354, 0.3133], ["O", 0.1218, 0.2564, 0.1211], ["O", 0.3655, 0.1476, 0.9309], ["O", 0.4588, 0.3932, 0.4677], ["Ge", 0.2378, 0.1897, 0.6102], ["Ge", 0.6294, 0.8282, 0.9461], ["O", 0.58, 0.9441, 0.008], ["O", 0.4533, 0.5793, 0.7194], ["O", 0.7968, 0.6106, 0.282], ["Ge", 0.2104, 0.258, 0.2313], ["Ge", 0.3908, 0.5135, 0.4336], ["O", 0.4641, 0.6204, 0.4929], ["Ge", 0.4468, 0.9746, 0.2064], ["O", 0.8872, 0.9063, 0.9876], ["O", 0.6372, 0.2684, 0.5272], ["O", 0.1839, 0.3861, 0.2954], ["Ge", 0.8508, 0.781, 0.044], ["Ge", 0.6144, 0.9067, 0.3713], ["O", 0.8513, 0.025, 0.3063], ["O", 0.0897, 0.7165, 0.7902], ["Ge", 0.8266, 0.7501, 0.3013], ["Ge", 0.2823, 0.901, 0.0377], ["Ge", 0.0243, 0.1718, 0.0626], ["Ge", 0.7892, 0.5135, 0.3828], ["O", 0.7095, 0.143, 0.7048], ["Ge", 0.2951, 0.445, 0.2223], ["O", 0.9195, 0.4489, 0.9808], ["O", 0.7818, 0.0879, 0.9144], ["Ge", 0.6872, 0.1632, 0.8419], ["Ge", 0.9027, 0.7014, 0.5263], ["Ge", 0.1222, 0.6846, 0.6494], ["O", 0.3851, 0.5284, 0.2934], ["Ge", 0.3058, 0.0771, 0.4009], ["O", 0.8231, 0.5776, 0.5115], ["O", 0.2178, 0.0214, 0.0312], ["O", 0.4403, 0.3575, 0.8049], ["O", 0.3671, 0.5502, 0.9191], ["O", 0.5204, 0.7556, 0.8884], ["O", 0.5346, 0.8703, 0.4829], ["O", 0.7103, 0.7521, 0.0334], ["O", 0.1378, 0.8082, 0.5877], ["O", 0.8819, 0.4069, 0.4154], ["O", 0.6441, 0.0441, 0.3886], ["O", 0.5561, 0.1198, 0.8717], ["O", 0.8884, 0.402, 0.2085], ["O", 0.6602, 0.4585, 0.3819], ["Ge", 0.7673, 0.1094, 0.3813], ["O", 0.257, 0.9607, 0.4586], ["O", 0.2552, 0.523, 0.112], ["Hf", 0.9207, 0.4611, 0.6083], ["O", 0.0119, 0.057, 0.1455], ["O", 0.9927, 0.2096, 0.3206], ["O", 0.4566, 0.0762, 0.1077], ["O", 0.8782, 0.7997, 0.1821], ["O", 0.1565, 0.9459, 0.8186], ["O", 0.2169, 0.1382, 0.3033], ["O", 0.3084, 0.7759, 0.7762], ["O", 0.3383, 0.3117, 0.1854], ["O", 0.2562, 0.5072, 0.4715], ["O", 0.714, 0.8713, 0.8393], ["O", 0.6238, 0.4884, 0.6025], ["O", 0.5548, 0.8904, 0.2445], ["Ge", 0.8553, 0.3683, 0.0734], ["Ge", 0.4819, 0.0482, 0.97], ["O", 0.3851, 0.9372, 0.9171], ["O", 0.0654, 0.1524, 0.9293], ["O", 0.932, 0.7494, 0.398], ["O", 0.5092, 0.3128, 0.0114], ["Ge", 0.846, 0.9104, 0.6345], ["O", 0.2143, 0.7905, 0.9812], ["Ge", 0.9864, 0.0663, 0.2844], ["Ge", 0.429, 0.8357, 0.8148], ["Ge", 0.4647, 0.4969, 0.8326], ["Ge", 0.2563, 0.4827, 0.9765], ["O", 0.0601, 0.4078, 0.5644], ["O", 0.8205, 0.1394, 0.5101], ["O", 0.8972, 0.9629, 0.7561], ["O", 0.8311, 0.334, 0.6381], ["Ge", 0.8222, 0.9591, 0.8746], ["O", 0.3548, 0.8751, 0.1541], ["O", 0.8946, 0.2326, 0.0651], ["Ge", 0.7525, 0.2255, 0.5996], ["Ge", 0.1841, 0.8114, 0.8416], ["O", 0.125, 0.1112, 0.5708]]}, "structure_after_r2scan": {"lattice_angstrom": [[12.611, -0.098, 0.009], [-0.098, 12.087, -0.01], [0.009, -0.01, 12.38]], "sites_fractional": [["Ge", 0.5403, 0.6021, 0.6156], ["O", 0.4163, 0.0456, 0.3243], ["O", 0.5933, 0.5085, 0.9083], ["O", 0.7176, 0.8141, 0.3688], ["O", 0.4988, 0.8973, 0.7089], ["O", 0.6229, 0.7172, 0.6299], ["Ge", 0.8922, 0.3082, 0.3059], ["Ge", 0.5942, 0.8575, 0.6117], ["O", 0.2459, 0.3312, 0.6359], ["Hf", 0.1015, 0.9596, 0.5121], ["O", 0.2803, 0.3478, 0.9625], ["O", 0.7111, 0.9368, 0.6049], ["Hf", 0.2085, 0.0895, 0.8821], ["O", 0.8487, 0.7667, 0.642], ["O", 0.3315, 0.1701, 0.5048], ["O", 0.1917, 0.566, 0.6655], ["O", 0.694, 0.3059, 0.8629], ["Hf", 0.9952, 0.564, 0.8949], ["O", 0.9417, 0.9426, 0.544], ["O", 0.2644, 0.1433, 0.7419], ["Ge", 0.5903, 0.3908, 0.4997], ["Ge", 0.6304, 0.3812, 0.9649], ["O", 0.7245, 0.3909, 0.0673], ["O", 0.0594, 0.9813, 0.3599], ["Ge", 0.4037, 0.2909, 0.9301], ["Ge", 0.1882, 0.4465, 0.5811], ["O", 0.9475, 0.5172, 0.7505], ["O", 0.9259, 0.6839, 0.9763], ["O", 0.0076, 0.6276, 0.5706], ["O", 0.1428, 0.5299, 0.9235], ["O", 0.7689, 0.2382, 0.3079], ["O", 0.1227, 0.2574, 0.1199], ["O", 0.3697, 0.1495, 0.9321], ["O", 0.4566, 0.3865, 0.4671], ["Ge", 0.2389, 0.1862, 0.6115], ["Ge", 0.6287, 0.8259, 0.9459], ["O", 0.5798, 0.9427, 0.0084], ["O", 0.4594, 0.5909, 0.7291], ["O", 0.7876, 0.6082, 0.2868], ["Ge", 0.2089, 0.2595, 0.2298], ["Ge", 0.3906, 0.5097, 0.4372], ["O", 0.4611, 0.618, 0.5004], ["Ge", 0.4449, 0.9732, 0.2071], ["O", 0.8805, 0.9082, 0.9873], ["O", 0.632, 0.2597, 0.5295], ["O", 0.183, 0.3897, 0.2936], ["Ge", 0.8477, 0.778, 0.0415], ["Ge", 0.6118, 0.9072, 0.3694], ["O", 0.8516, 0.0228, 0.304], ["O", 0.0915, 0.7146, 0.7901], ["Ge", 0.8205, 0.7504, 0.3006], ["Ge", 0.2862, 0.897, 0.0365], ["Ge", 0.0278, 0.1697, 0.0604], ["Ge", 0.7832, 0.5125, 0.3899], ["O", 0.7109, 0.1401, 0.7053], ["Ge", 0.2949, 0.4502, 0.2247], ["O", 0.9273, 0.445, 0.9742], ["O", 0.7754, 0.0927, 0.9164], ["Ge", 0.6835, 0.1648, 0.8403], ["Ge", 0.8973, 0.7044, 0.5281], ["Ge", 0.1162, 0.6843, 0.6475], ["O", 0.386, 0.5304, 0.298], ["Ge", 0.3025, 0.0771, 0.3986], ["O", 0.8189, 0.5767, 0.5178], ["O", 0.2234, 0.0193, 0.0322], ["O", 0.4426, 0.3658, 0.8126], ["O", 0.3706, 0.5609, 0.9265], ["O", 0.5211, 0.7508, 0.8886], ["O", 0.5366, 0.875, 0.4843], ["O", 0.7097, 0.7484, 0.0304], ["O", 0.1365, 0.8108, 0.5898], ["O", 0.882, 0.4111, 0.4106], ["O", 0.6445, 0.0479, 0.3767], ["O", 0.5551, 0.1182, 0.8691], ["O", 0.8976, 0.4031, 0.2006], ["O", 0.6577, 0.4539, 0.3903], ["Ge", 0.7683, 0.11, 0.3754], ["O", 0.2506, 0.9583, 0.4537], ["O", 0.2581, 0.5315, 0.116], ["Hf", 0.9236, 0.4599, 0.6067], ["O", 0.0132, 0.0536, 0.1444], ["O", 0.9923, 0.211, 0.3186], ["O", 0.4584, 0.0753, 0.1076], ["O", 0.8737, 0.7944, 0.18], ["O", 0.1627, 0.9442, 0.8217], ["O", 0.2148, 0.1389, 0.3036], ["O", 0.3111, 0.7739, 0.7739], ["O", 0.3354, 0.3146, 0.1859], ["O", 0.2578, 0.5016, 0.4715], ["O", 0.7104, 0.8723, 0.8386], ["O", 0.6142, 0.481, 0.6095], ["O", 0.548, 0.8869, 0.2464], ["Ge", 0.8616, 0.3658, 0.0678], ["Ge", 0.4838, 0.0471, 0.9702], ["O", 0.3883, 0.934, 0.9169], ["O", 0.0724, 0.15, 0.929], ["O", 0.9221, 0.7519, 0.3988], ["O", 0.5149, 0.3142, 0.0153], ["Ge", 0.8455, 0.9145, 0.6365], ["O", 0.2196, 0.7836, 0.9791], ["Ge", 0.9846, 0.065, 0.2821], ["Ge", 0.4318, 0.8303, 0.8142], ["Ge", 0.4686, 0.5075, 0.8428], ["Ge", 0.2599, 0.4908, 0.9807], ["O", 0.0581, 0.4053, 0.5572], ["O", 0.8161, 0.1376, 0.5066], ["O", 0.8914, 0.97, 0.7586], ["O", 0.8255, 0.3362, 0.6314], ["Ge", 0.8164, 0.9624, 0.8759], ["O", 0.3555, 0.871, 0.153], ["O", 0.9004, 0.2279, 0.0595], ["Ge", 0.7487, 0.2225, 0.5971], ["Ge", 0.1903, 0.8072, 0.8405], ["O", 0.1254, 0.1102, 0.5724]]}, "run_times": ["r²SCAN and HSE06 on the channel's crystal in our DFT code (4 atoms): 11 s on 16 vCPUs (Intel Xeon).", "melt, quench and vibrations of the glass with PET-MAD, 6 runs (114 atoms): 2,131 to 3,121 s each on 4 vCPUs (AMD EPYC).", "r²SCAN relaxation of the glass in our DFT code, 6 runs (114 atoms): 159 to 600 s each on 16 vCPUs (AMD EPYC, Intel Xeon).", "levels of the glass in our DFT code, once with HSE06 and twice with dielectric-dependent PBE0, 6 runs (114 atoms): 840 to 1,752 s each on 16 vCPUs (Intel Xeon).", "melt and quench of the insulator on the channel with PET-MAD, 10 runs (297 atoms): 1,336 to 2,138 s each on 16 vCPUs (AMD EPYC).", "r²SCAN relaxation of the stack in our DFT code, 10 runs (387 atoms): 383 to 816 s each on 16 vCPUs (AMD EPYC, Intel Xeon)."]}